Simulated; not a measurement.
{"formula": "Co2ZnGa", "space_group": "P4/mmm", "property": "altermagnetism and spin splitting", "method": {"name": "r²SCAN", "program": "The DFT code and BoltzTraP2 26.3.1", "known_error": "Its classing of a given order agreed with a second analysis for all 137 antiferromagnets in our tests, and r²SCAN overstated the largest splitting by 40% in the one metal that we set against photoemission (Yang et al., arXiv:2405.12575)."}, "notes": ["In the calculated order, spins are opposed in all of the Co–Co pairs at 2.80 Å and in none at 2.99 Å. The real crystal's pattern can be another.", "The remaining notes are on the crystal's structure and ground state.", "r²SCAN puts the magnetic metals Cr, Fe and Co too low in energy beside many of their compounds, so one that has been made can seem unstable, most of all where that element is among its competing phases.", "r²SCAN can give a metal moments that are too large, or that the real one lacks, and can choose the wrong order."], "values": {"is_altermagnet": true, "largest_spin_moment_within_a_sphere_μB": 1.18, "wave_type": "d", "mean_splitting_in_the_top_1_eV_of_filled_states_eV": 0.075, "mean_splitting_in_the_bottom_1_eV_of_empty_states_eV": 0.1, "largest_splitting_in_those_filled_states_eV": 0.476, "largest_spin_polarisation_of_a_current_percent": 36, "is_clearly_below_other_sorts_of_order": false, "best_other_order_less_best_altermagnet_meV_per_magnetic_atom": 3.3}, "structure": {"cell": {"a": 3.966, "c": 2.992}, "sites": [["Co", "2e", 0, 0.5, 0.5], ["Zn", "1a", 0, 0, 0], ["Ga", "1c", 0.5, 0.5, 0]], "relaxed_in": "r²SCAN", "starting_structure": "a calculated one from the Open Quantum Materials Database"}, "ground_state": {"method": "r²SCAN", "program": "dft", "energy_above_hull_meV_per_atom": 57, "magnetic_order": "antiferromagnetic"}, "notes_on_the_results": {"notes": ["It is an altermagnet, of d-wave type. No translation or inversion takes one spin's atoms to the other's, but a fourfold rotation does. So the two spins' bands are split, with a sign that changes across two surfaces through Γ. Of the orders that were searched, the best that isn't an altermagnet lies within 4 meV per Co of it, which is too close to rank. The two oppose about the same shares of the near pairs of spins, so a list of orders by those shares may show them as one. An order that alternates from cell to cell is no altermagnet. For each of the 5 distinct ways to double the cell, the one that is most like this order was also run, with no atom moved from this order's own relaxed structure. The lowest of those, which alternates across the (100) planes, lies 27 meV per Co higher. The energy that is given for the best other order counts the lowest of the doubled cells too.", "The splittings leave out spin–orbit coupling, and are between each band and the same band of the other spin at its k-point. A mean splitting is over a mesh of 1,009 k-points that is skewed to keep off the planes where symmetry allows no splitting. The largest splitting found in the top 1 eV of the filled states is 0.48 eV, between −1.37 and −0.90 eV from the Fermi level, at a point near k = (0.49, 0.34, 0.31). Bands are paired in order of energy, which understates a splitting where they cross. By BoltzTraP2, at 300 K and with one relaxation time for both spins, a current is polarised by up to 36%, one way along [0 1 0] and the other way along [1 0 0]. Here k is in the reciprocal axes of the conventional cell.", "The remaining notes are on the crystal's structure and ground state.", "Another structure of this formula, one from the Materials Project in space group I4/mmm, lies 8 meV per atom below the crystal."]}, "run_times": {"this_property": ["r²SCAN single point with band energies (4 atoms, 4,608 k-points, bands at 504 k-points, spin-polarised): 16 s on 16 vCPUs (Intel Xeon).", "BoltzTraP2, band interpolation and Boltzmann transport for one spin (4 atoms, 5 bands, 678 irreducible k-points): 4 s on 16 vCPUs (AMD EPYC).", "r²SCAN single point, 6 runs (spin-polarised): from 19 s (4 atoms, 1,024 k-points) to 47 s (8 atoms, 512 k-points) on 4 vCPUs (Intel Xeon), summing to 3.1 min.", "Together these used 18 vCPU-minutes."]}}